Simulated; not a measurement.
{"formula": "AgCrF6", "space_group": "P-1", "property": "a calculation that gave no result", "of": {"calculation": "a fit to the energies of spin orders", "settings": {"transition": "Curie"}}, "method": {"name": "a fit to the energies of spin orders, for the crystal as relaxed in r²SCAN+U+rVV10 (U = 1 eV on Cr)", "program": "The DFT code for the ground state"}, "notes": ["The remaining notes are on the crystal's structure and ground state.", "r²SCAN+U+rVV10 can choose the wrong magnetic order, or give one to a crystal that really has none.", "With a U, an order of the d orbitals can distort a crystal far more than it really does."], "caution": "Some of these results are doubtful; see the notes after them.", "structure": {"cell": {"a": 4.845, "b": 4.949, "c": 5.361, "alpha": 113.62, "beta": 91.51, "gamma": 118.91}, "sites": [["Ag", "1a", 0, 0, 0], ["Cr", "1f", 0.5, 0, 0.5], ["F", "2i", 0.1287, 0.5904, 0.2852], ["F", "2i", 0.2751, 0.154, 0.7206], ["F", "2i", 0.4389, 0.1729, 0.2651]], "relaxed_in": "r²SCAN+U+rVV10 (U = 1 eV on Cr)", "starting_structure": "a calculated one from the Alexandria database"}, "ground_state": {"method": "r²SCAN+U+rVV10", "program": "dft", "energy_above_hull_meV_per_atom": 0, "magnetic_order": "ferrimagnetic"}, "notes_on_the_results": {"notes": ["Those differ slightly, which adds to the error of any difference between the runs, and can by itself fail a check.", "The calculation in r²SCAN+U+rVV10 (U = 1 eV on Cr) gave no ordering temperature. The couplings were to be fitted to the energies of collinear orders. 13 runs were made, in cells of up to 32 atoms, of which 4 are left out, for moments that changed their sizes or directions. The k-meshes have 45 to 90 points. That leaves too few to fix the couplings, so there are no values. Spins that turn over or change size with their order don't follow a Heisenberg model.", "The remaining notes are on the crystal's structure and ground state.", "The crystal's relaxation began in space group C2/m with 8 atoms in the primitive cell, and didn't keep that symmetry.", "Against the structure on which the magnetic orders were first compared, the lowest one's relaxation strains the crystal by up to 32.6% and shifts atoms by up to 0.67 Å.", "The crystal has moments on Ag, which has no U, and in our tests on such compounds the gap in r²SCAN+U+rVV10 was typically a third of HSE06's."]}, "run_times": {"this_calculation": ["r²SCAN+U+rVV10 single point, 9 runs (spin-polarised): from 7 s (16 atoms, 90 k-points) to 28 s (32 atoms, 48 k-points) on 16 vCPUs, summing to 2.9 min.", "r²SCAN+U+rVV10 single point, 4 runs (spin-polarised): from 20 s (16 atoms, 90 k-points) to 57 s (32 atoms, 48 k-points) on 16 vCPUs, summing to 3.0 min.", "Together these used 94 vCPU-minutes."]}}